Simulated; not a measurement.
{"formula": "CaAg2SnF8", "space_group": "P2/m", "property": "band gap under pressure", "method": {"name": "r²SCAN, from cells of slightly less and more volume with the shape and atoms relaxed, at 0 K", "program": "dft", "known_error": "In our tests of r²SCAN on nine mostly stiff crystals without moments, the gap's dE/d ln V was on average 1.0 eV from the measured one and its dE/dP 7 meV per GPa, though a soft crystal's error per GPa can be many times that."}, "notes": ["The slopes leave out spin–orbit coupling, which can change them.", "The remaining notes are on the crystal's structure and ground state.", "r²SCAN puts Cu's and Ag's filled d levels too high, so such a compound's gap is typically 1 to 2 eV too narrow, and can close."], "caution": "Some of these results are doubtful; see the notes after them.", "structure": {"cell": {"a": 4.16, "b": 7.267, "c": 5.762, "beta": 96.02}, "sites": [["Ag", "2i", 0, 0.2436, 0], ["Ca", "1g", 0.5, 0, 0.5], ["Sn", "1h", 0.5, 0.5, 0.5], ["F", "2m", 0.0295, 0, 0.2724], ["F", "2n", 0.0888, 0.5, 0.2952], ["F", "4o", 0.4119, 0.2863, 0.7035]], "relaxed_in": "r²SCAN", "starting_structure": "a calculated one from the Alexandria database"}, "values": {"gap_slope_with_pressure_meV_per_GPa": -40.1, "gap_slope_with_log_volume_eV": 0.85, "least_direct_gap_slope_with_log_volume_eV": 0.93, "hydrostatic_bulk_modulus_GPa": 21.1}, "ground_state": {"method": "r²SCAN", "program": "dft", "energy_above_hull_meV_per_atom": 77, "band_gap_eV": 1.76, "band_gap_with_spin_orbit_eV": 1.71, "magnetic_order": "none"}, "notes_on_the_results": {"notes": ["With 2% less and more volume (steps of 0.02 in ln V), and the shape and atoms relaxed, the pressure changes by +0.53 and −0.31 GPa, which is a bulk modulus of 21.1 GPa. Each 1% of volume changes a by 1.18%, b by −0.30% and c by 0.12%, and the angles too.", "The r²SCAN gap changes by −20 meV when squeezed and by +14 meV when stretched, so dE/d ln V is 0.85 eV and dE/dP is −40.1 meV per GPa.", "The least direct gap changes by −21 meV when squeezed and by +16 meV when stretched, so its dE/d ln V is 0.93 eV and its dE/dP is −44.2 meV per GPa.", "Its elastic constants give a hydrostatic bulk modulus of 19.8 GPa instead, so the modulus and any slopes are rough.", "A slope of under 1 eV in the volume is within the method's error, so even its sign is unsure.", "The remaining notes are on the crystal's structure and ground state.", "The crystal's relaxation moved far from the starting structure."]}, "run_times": {"this_property": ["r²SCAN relaxation in a fixed cell, 9 runs (12 atoms, 210 k-points): from 9 s (1 step) to 19 s (4 steps) on 16 vCPUs (AMD EPYC), summing to 2.2 min.", "r²SCAN single point with band energies, 3 runs (12 atoms, bands at 76 k-points): from 10 s (60 k-points) to 18 s (48 k-points) on 4 vCPUs (AMD EPYC), summing to 44 s.", "Together these used 38 vCPU-minutes."]}}